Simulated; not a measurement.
{"formula": "NbCoSb", "space_group": "F-43m", "property": "magnetic moments under pressure", "method": {"name": "r²SCAN, from cells of slightly less and more volume with the shape and atoms relaxed, at 0 K", "program": "dft", "known_error": "In our tests of r²SCAN on three strongly magnetic metals, the net moment's fall with pressure was within 12% of the measured one in two of them, but three times too small in YFe₂, and in 29 crystals whose d ln m/d ln V was 1 or more, another meta-GGA found no magnetic order in half, and typically differed by a factor of two in the rest."}, "notes": ["The values leave out spin–orbit coupling.", "The remaining notes are on the crystal's structure and ground state.", "r²SCAN puts the magnetic metals Cr, Fe and Co too low in energy beside many of their compounds, so one that has been made can seem unstable, most of all where that element is among its competing phases.", "r²SCAN can give a metal moments that are too large, or that the real one lacks, and can choose the wrong order."], "values": {"log_moment_slope_with_log_volume": 0.73, "hydrostatic_bulk_modulus_GPa": 166}, "structure": {"cell": {"a": 5.947}, "sites": [["Nb", "4a", 0, 0, 0], ["Co", "4c", 0.25, 0.25, 0.25], ["Sb", "4b", 0.5, 0.5, 0.5]], "relaxed_in": "r²SCAN", "starting_structure": "a calculated one from the Materials Project"}, "ground_state": {"method": "r²SCAN", "program": "dft", "energy_above_hull_meV_per_atom": 159, "magnetic_order": "ferromagnetic"}, "notes_on_the_results": {"notes": ["With 2% less and more volume (steps of 0.02 in ln V), and the shape and atoms relaxed, in the same magnetic order, the pressure changes by +3.47 and −3.18 GPa, which is a bulk modulus of 166 GPa.", "The integral of the spin density's size, which is 0.38 μB per atom, changes by −1.57% when squeezed and by +1.33% when stretched, so d ln m/d ln V is 0.73. The net moment changes by −0.008 and +0.005 μB per formula unit."]}, "run_times": {"this_property": ["r²SCAN relaxation in a fixed cell, 3 runs (3 atoms, 16×16×16 k-mesh, spin-polarised, 1 step): 8 s each on 16 vCPUs (AMD EPYC), summing to 24 s."]}}